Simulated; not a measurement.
{"formula": "Ca3MnO4", "space_group": "C2/m", "property": "orbital make-up of the electronic states", "method": {"name": "r²SCAN+U (U = 1.7 eV on Mn), with Löwdin's projections of the states", "program": "our DFT code", "known_error": "In our tests on eleven compounds of Cr to Ni, VASP's U, which acts on other orbitals than our DFT code's, gave the d states 1 to 9 points more of the valence edge, in one made the lowest empty state another band's, and moved the d states' centre up by up to 0.4 eV and the anion's p down by up to 0.6 in the five where those were compared, while another choice of orbitals often changes a share by 10 to 60% of itself."}, "notes": ["Our DFT code projects the states on free atoms' orbitals, made orthogonal by Löwdin's method, and our own script averages over energy, so counts and shares are approximate.", "A shell's centre is the mean energy of the middle 80% of its filled states, over all its element's atoms, and its marks are the means around their 10% and 90% points. Its count includes its share of the bonds, so a formally empty shell has one too.", "What a shell has below the lowest energy that is counted, as in the 2s bands of N, O and F, is left out, so its count can be short.", "Energies are from the valence-band top, and states are counted down to −12 eV. A shell may have gaps between its marks, so its centre is a mean and needn't be a level. Weight in a distant band can pull a mark far out, and the centre too.", "The U lowers the filled states of the shell that it acts on and raises the empty ones, so these figures depend on its size.", "The shares of the highest filled and the lowest empty state are means over any states that are degenerate with them. Those within 0.3 eV can differ, since a flatter band nearby can outweigh that state.", "The rest of the states lies in shells that aren't named, such as most elements' outer s, or in no orbital, as between the atoms. Most metals' empty p shells aren't projected on, so their neighbours' counts and shares take in part of that weight.", "The empty d shell of Ca is projected on for the shares, and not for the counts.", "The d shell of Ca is wide enough to take in part of the neighbours' states, so its weight in the filled states can be too high.", "The remaining notes are on the crystal's structure and ground state.", "In our tests on oxides of divalent Mn or Ni, the gap in r²SCAN with a U was mostly too narrow, by up to 1.8 eV.", "r²SCAN+U can choose the wrong magnetic order, or give one to a crystal that really has none."], "structure": {"cell": {"a": 11.007, "b": 3.331, "c": 5.77, "beta": 99.89}, "sites": [["Ca", "2a", 0, 0, 0], ["Ca", "4i", 0.2489, 0, 0.7458], ["Mn", "2d", 0, 0.5, 0.5], ["O", "4i", 0.1198, 0, 0.3805], ["O", "4i", 0.3754, 0, 0.131]], "relaxed_in": "r²SCAN+U (U = 1.7 eV on Mn)", "starting_structure": "a calculated one from the Materials Project"}, "values": {"filled_shells": {"Mn 3d": {"electrons_per_atom": 5.2, "centre_eV": -2.52, "lower_mark_eV": -3.8, "upper_mark_eV": -0.3}, "O 2p": {"electrons_per_atom": 5.4, "centre_eV": -2.33, "lower_mark_eV": -3.7, "upper_mark_eV": -1.2}}, "shares_within_0.3_eV_of_the_valence_band_top_percent": {"O 2p": 53, "Mn 3d": 41, "Ca 3d": 3, "the rest": 4}, "shares_within_0.3_eV_of_the_conduction_band_bottom_percent": {"Ca 3d": 69, "Mn 3d": 26, "O 2p": 3, "the rest": 2}, "shares_of_the_highest_filled_state_percent": {"O 2p": 54, "Mn 3d": 40, "Ca 3d": 4, "the rest": 3}, "shares_of_the_lowest_empty_state_percent": {"Ca 3d": 70, "Mn 3d": 26, "O 2p": 2, "the rest": 2}}, "ground_state": {"method": "r²SCAN+U", "program": "our DFT code", "energy_above_hull_meV_per_atom": 20, "magnetic_order": "antiferromagnetic"}, "run_times": {"this_property": ["Our DFT code, r²SCAN+U single point with density of states, 2 runs (16 atoms, 100 k-points, 900-point k-mesh for the density of states, spin-polarised): 83 s to 2.4 min each on 16 vCPUs (AMD EPYC).", "Of these, the runs added for the analysis of the shells (methods run: r²SCAN+U) used 22 vCPU-minutes.", "Of these, the runs added for the analysis of the band edges (methods run: r²SCAN+U) used 39 vCPU-minutes.", "A calculation may also rest on runs that weren't added for it."]}}